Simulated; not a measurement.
{"formula": "NbCr2", "space_group": "Fd-3m", "property": "relaxed structure and ground state", "method": {"name": "PBEsol", "program": "dft", "in_general": "The crystal is relaxed with density functional theory in a plane-wave PAW code, using PBEsol, a GGA functional, with spin. DFT starts from a learned potential's guess (PET-MAD or PET-OMat) where that lies near the starting structure, and from the starting structure too where the guess goes far. A few collinear magnetic orders are tried wherever a moment survives, and the relaxation keeps the starting symmetry unless such an order lowers it. All this is at 0 K, for perfectly ordered crystals, without zero-point energy, spin–orbit coupling, a Hubbard U or long-range dispersion forces."}, "structure": {"origin_choice": 2, "cell": {"a": 6.87}, "sites": [["Nb", "8a", 0.125, 0.125, 0.125], ["Cr", "16d", 0.5, 0.5, 0.5]], "relaxed_in": "PBEsol", "starting_structure": "a measured one from the Crystallography Open Database", "before_relaxation": {"space_group": "Fd-3m", "origin_choice": 2, "cell": {"a": 6.974}, "sites": [["Nb", "8a", 0.125, 0.125, 0.125], ["Cr", "16d", 0.5, 0.5, 0.5]]}}, "values": {"volume_Å3_per_atom": 13.51, "density_g_per_cm3": 8.07, "formation_energy_eV_per_atom": -0.03, "band_gap_eV": 0.0, "magnetic_order": "none"}, "measured": ["Measured at an unlisted temperature: a = 6.974 Å (Izvestiya Akademii Nauk SSSR, Neorganicheskie Materialy 1, 2205, 1965; COD 1524739). The relaxed volume is 4.4% smaller."], "notes_on_the_results": {"notes": ["Relaxed NbCr₂: space group Fd-3m, 6 atoms in the primitive cell, 13.51 Å³ per atom, 8.07 g/cm³", "Neighbours: Nb has 12 Cr at 2.85 Å and 4 Nb at 2.97 Å. Cr has 6 Cr at 2.43 Å and 6 Nb at 2.85 Å [icosahedron].", "Formation energy: −0.030 eV per atom, from bcc Nb (space group Im-3m) and bcc Cr (space group Im-3m).", "Magnetism: no moments. No lower state came from starting with parallel or opposed spins.", "Band gap (PBEsol): none, so it is a metal. The density of states at the Fermi level, averaged over about 0.1 eV, is 1.21 per eV per atom."]}, "run_times": {"this_calculation": ["PBEsol single point, 19 runs: from 1 s (6 atoms, 432 k-points, light settings) to 47 s (12 atoms, 216 k-points, spin-polarised, light settings) on 4 vCPUs, summing to 4.3 min.", "PBEsol relaxation (6 atoms, 8×8×8 k-mesh, 5 steps): 13 s on 4 vCPUs (Intel Xeon).", "PBEsol single point with band energies (6 atoms, 8×8×8 k-mesh, bands at 108 k-points): 8 s on 4 vCPUs (Intel Xeon).", "Together these used 19 vCPU-minutes."]}}